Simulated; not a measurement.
{"series": "on Si₀.₅Ge₀.₅(100), with OH on each dimer's Si and H on its Ge, on alternate sides of the row: MCl₄ binds at O–H and loses Cl as HCl", "what_changes": "the central atom M", "about": "These values are gathered from the members' own records, and the series may have further members that aren't given here. A pair of members is compared in the methods that have both. The methods disagree on it if two put it in opposite orders, each by more than any stated margin, and it's otherwise too close to tell if one is within that margin. Signs are counted likewise. A percentage is null where the mean size is within the margin. Agreement between methods doesn't show that they're right.", "quantities": [{"quantity": "the barrier from the lowest earlier minimum on the surface to the saddle, in eV", "methods_and_checks": [{"for": ["Hf"], "about": "Plane-wave PAW DFT on slabs in the DFT code, with no zero-point terms. A learned potential proposed the structures, r²SCAN+rVV10 converged them, and any other method is a single point on those. This sort of step missed our check against measurements. Against 4 measured apparent activation energies, of silanes with silica's OH and of water with Al–CH₃, with zero-point terms added, r²SCAN+rVV10 was off by 0.27 eV on average (31% of their mean size), and too low in 2. On the same structures the error was 0.26 eV (30%) in HSE06-D3(BJ), 0.28 eV (33%) in rev-vdW-DF2, 0.48 eV (56%) in RPBE. Of 5 differences over 0.3 eV between those cases, r²SCAN+rVV10 had the right sign in 3, and was off by 0.45 eV (55%) on average. One reference was measured in supercritical CO₂, and one is our slope through two measured rates. No barrier of a metal precursor, or on a nitride, was checked. As a rough test of energies, one molecule's ligand exchanges in r²SCAN+rVV10 released this share of a whole cycle's measured heat, which includes the film's condensation: 72% for Al₂O₃. RPBE has no dispersion term, so can put a state that dispersion binds, as it does a large adsorbed molecule, far too high. The methods' agreement is therefore also counted without it."}, {"for": ["Ti"], "about": "Plane-wave PAW DFT on slabs in the DFT code, with no zero-point terms. A learned potential proposed the structures, r²SCAN+rVV10 converged them, and any other method is a single point on those. This sort of step missed our check against measurements. Against 4 measured apparent activation energies, of silanes with silica's OH and of water with Al–CH₃, with zero-point terms added, r²SCAN+rVV10 was off by 0.27 eV on average (31% of their mean size), and too low in 2. On the same structures the error was 0.26 eV (30%) in HSE06-D3(BJ), 0.28 eV (33%) in rev-vdW-DF2, 0.48 eV (56%) in RPBE. Of 5 differences over 0.3 eV between those cases, r²SCAN+rVV10 had the right sign in 3, and was off by 0.45 eV (55%) on average. One reference was measured in supercritical CO₂, and one is our slope through two measured rates. No barrier of a metal precursor, or on a nitride, was checked. As a rough test of energies, one molecule's ligand exchanges in r²SCAN+rVV10 released this share of a whole cycle's measured heat, which includes the film's condensation: 72% for Al₂O₃. RPBE has no dispersion term, so can put a state that dispersion binds, as it does a large adsorbed molecule, far too high. The methods' agreement is therefore also counted without it. A value “on a cluster” is a hybrid's on the slab, corrected to the named method on a cluster that is cut from it, and so isn't independent of that hybrid's."}], "members": [{"member": "Hf", "r²SCAN+rVV10": 0.74, "HSE06-D3(BJ)": 0.76, "rev-vdW-DF2": 0.67, "RPBE": 0.64, "ωB97M-V": 0.9}, {"member": "Ti", "r²SCAN+rVV10": 0.58, "CCSD(T) on a cluster": 0.69, "HSE06-D3(BJ)": 0.6, "rev-vdW-DF2": 0.5, "RPBE": 0.45, "ωB97M-V on a cluster": 0.71}], "agreement": {"margin": 0.03, "all methods but RPBE and CCSD(T) on a cluster and ωB97M-V on a cluster": {"on_each_member's_sign": {"agree": 2, "disagree": 0}, "on_each_pair's_order": {"agree": 1, "disagree": 0}}, "all methods": {"on_each_member's_sign": {"agree": 2, "disagree": 0}, "on_each_pair's_order": {"agree": 1, "disagree": 0}}, "HSE06-D3(BJ) against r²SCAN+rVV10": {"on_each_member's_sign": {"agree": 2, "disagree": 0}, "on_each_pair's_order": {"agree": 1, "disagree": 0}, "mean_difference": 0.02, "mean_absolute_difference_as_percent_of_the_mean_size": 3.0, "mean_absolute_difference_in_changes_between_members_as_percent_of_their_mean_size": 0.0}, "rev-vdW-DF2 against r²SCAN+rVV10": {"on_each_member's_sign": {"agree": 2, "disagree": 0}, "on_each_pair's_order": {"agree": 1, "disagree": 0}, "mean_difference": -0.075, "mean_absolute_difference_as_percent_of_the_mean_size": 11.4, "mean_absolute_difference_in_changes_between_members_as_percent_of_their_mean_size": 6.3}, "RPBE against r²SCAN+rVV10": {"on_each_member's_sign": {"agree": 2, "disagree": 0}, "on_each_pair's_order": {"agree": 1, "disagree": 0}, "mean_difference": -0.115, "mean_absolute_difference_as_percent_of_the_mean_size": 17.4, "mean_absolute_difference_in_changes_between_members_as_percent_of_their_mean_size": 18.7}}}, {"quantity": "the largest rise on the whole way from the reactants to the products, any desorption included, in eV", "methods_and_checks": [{"for": ["Hf"], "about": "Plane-wave PAW DFT on slabs in the DFT code, with no zero-point terms. A learned potential proposed the structures, r²SCAN+rVV10 converged them, and any other method is a single point on those. This sort of step missed our check against measurements. Against 4 measured apparent activation energies, of silanes with silica's OH and of water with Al–CH₃, with zero-point terms added, r²SCAN+rVV10 was off by 0.27 eV on average (31% of their mean size), and too low in 2. On the same structures the error was 0.26 eV (30%) in HSE06-D3(BJ), 0.28 eV (33%) in rev-vdW-DF2, 0.48 eV (56%) in RPBE. Of 5 differences over 0.3 eV between those cases, r²SCAN+rVV10 had the right sign in 3, and was off by 0.45 eV (55%) on average. One reference was measured in supercritical CO₂, and one is our slope through two measured rates. No barrier of a metal precursor, or on a nitride, was checked. As a rough test of energies, one molecule's ligand exchanges in r²SCAN+rVV10 released this share of a whole cycle's measured heat, which includes the film's condensation: 72% for Al₂O₃. RPBE has no dispersion term, so can put a state that dispersion binds, as it does a large adsorbed molecule, far too high. The methods' agreement is therefore also counted without it."}, {"for": ["Ti"], "about": "Plane-wave PAW DFT on slabs in the DFT code, with no zero-point terms. A learned potential proposed the structures, r²SCAN+rVV10 converged them, and any other method is a single point on those. This sort of step missed our check against measurements. Against 4 measured apparent activation energies, of silanes with silica's OH and of water with Al–CH₃, with zero-point terms added, r²SCAN+rVV10 was off by 0.27 eV on average (31% of their mean size), and too low in 2. On the same structures the error was 0.26 eV (30%) in HSE06-D3(BJ), 0.28 eV (33%) in rev-vdW-DF2, 0.48 eV (56%) in RPBE. Of 5 differences over 0.3 eV between those cases, r²SCAN+rVV10 had the right sign in 3, and was off by 0.45 eV (55%) on average. One reference was measured in supercritical CO₂, and one is our slope through two measured rates. No barrier of a metal precursor, or on a nitride, was checked. As a rough test of energies, one molecule's ligand exchanges in r²SCAN+rVV10 released this share of a whole cycle's measured heat, which includes the film's condensation: 72% for Al₂O₃. RPBE has no dispersion term, so can put a state that dispersion binds, as it does a large adsorbed molecule, far too high. The methods' agreement is therefore also counted without it. A value “on a cluster” is a hybrid's on the slab, corrected to the named method on a cluster that is cut from it, and so isn't independent of that hybrid's."}], "members": [{"member": "Hf", "r²SCAN+rVV10": 0.81, "HSE06-D3(BJ)": 0.78, "rev-vdW-DF2": 0.67, "RPBE": 0.68, "ωB97M-V": 0.9}, {"member": "Ti", "r²SCAN+rVV10": 0.58, "CCSD(T) on a cluster": 0.69, "HSE06-D3(BJ)": 0.6, "rev-vdW-DF2": 0.5, "RPBE": 0.79, "ωB97M-V on a cluster": 0.71}], "agreement": {"margin": 0.03, "all methods but RPBE and CCSD(T) on a cluster and ωB97M-V on a cluster": {"on_each_member's_sign": {"agree": 2, "disagree": 0}, "on_each_pair's_order": {"agree": 1, "disagree": 0}}, "all methods": {"on_each_member's_sign": {"agree": 2, "disagree": 0}, "on_each_pair's_order": {"agree": 0, "disagree": 1}}, "HSE06-D3(BJ) against r²SCAN+rVV10": {"on_each_member's_sign": {"agree": 2, "disagree": 0}, "on_each_pair's_order": {"agree": 1, "disagree": 0}, "mean_difference": -0.005, "mean_absolute_difference_as_percent_of_the_mean_size": 3.6, "mean_absolute_difference_in_changes_between_members_as_percent_of_their_mean_size": 21.7}, "rev-vdW-DF2 against r²SCAN+rVV10": {"on_each_member's_sign": {"agree": 2, "disagree": 0}, "on_each_pair's_order": {"agree": 1, "disagree": 0}, "mean_difference": -0.11, "mean_absolute_difference_as_percent_of_the_mean_size": 15.8, "mean_absolute_difference_in_changes_between_members_as_percent_of_their_mean_size": 26.1}, "RPBE against r²SCAN+rVV10": {"on_each_member's_sign": {"agree": 2, "disagree": 0}, "on_each_pair's_order": {"agree": 0, "disagree": 1}, "mean_difference": 0.04, "mean_absolute_difference_as_percent_of_the_mean_size": 24.5, "mean_absolute_difference_in_changes_between_members_as_percent_of_their_mean_size": 147.8}}}, {"quantity": "the saddle's energy from the gas, in eV", "methods_and_checks": [{"for": ["Hf"], "about": "Plane-wave PAW DFT on slabs in the DFT code, with no zero-point terms. A learned potential proposed the structures, r²SCAN+rVV10 converged them, and any other method is a single point on those. This sort of step missed our check against measurements. Against 4 measured apparent activation energies, of silanes with silica's OH and of water with Al–CH₃, with zero-point terms added, r²SCAN+rVV10 was off by 0.27 eV on average (31% of their mean size), and too low in 2. On the same structures the error was 0.26 eV (30%) in HSE06-D3(BJ), 0.28 eV (33%) in rev-vdW-DF2, 0.48 eV (56%) in RPBE. Of 5 differences over 0.3 eV between those cases, r²SCAN+rVV10 had the right sign in 3, and was off by 0.45 eV (55%) on average. One reference was measured in supercritical CO₂, and one is our slope through two measured rates. No barrier of a metal precursor, or on a nitride, was checked. As a rough test of energies, one molecule's ligand exchanges in r²SCAN+rVV10 released this share of a whole cycle's measured heat, which includes the film's condensation: 72% for Al₂O₃. RPBE has no dispersion term, so can put a state that dispersion binds, as it does a large adsorbed molecule, far too high. The methods' agreement is therefore also counted without it."}, {"for": ["Ti"], "about": "Plane-wave PAW DFT on slabs in the DFT code, with no zero-point terms. A learned potential proposed the structures, r²SCAN+rVV10 converged them, and any other method is a single point on those. This sort of step missed our check against measurements. Against 4 measured apparent activation energies, of silanes with silica's OH and of water with Al–CH₃, with zero-point terms added, r²SCAN+rVV10 was off by 0.27 eV on average (31% of their mean size), and too low in 2. On the same structures the error was 0.26 eV (30%) in HSE06-D3(BJ), 0.28 eV (33%) in rev-vdW-DF2, 0.48 eV (56%) in RPBE. Of 5 differences over 0.3 eV between those cases, r²SCAN+rVV10 had the right sign in 3, and was off by 0.45 eV (55%) on average. One reference was measured in supercritical CO₂, and one is our slope through two measured rates. No barrier of a metal precursor, or on a nitride, was checked. As a rough test of energies, one molecule's ligand exchanges in r²SCAN+rVV10 released this share of a whole cycle's measured heat, which includes the film's condensation: 72% for Al₂O₃. RPBE has no dispersion term, so can put a state that dispersion binds, as it does a large adsorbed molecule, far too high. The methods' agreement is therefore also counted without it. A value “on a cluster” is a hybrid's on the slab, corrected to the named method on a cluster that is cut from it, and so isn't independent of that hybrid's."}], "members": [{"member": "Hf", "r²SCAN+rVV10": -0.45, "HSE06-D3(BJ)": -0.58, "rev-vdW-DF2": -0.36, "RPBE": 0.68, "ωB97M-V": -0.43}, {"member": "Ti", "r²SCAN+rVV10": -0.28, "CCSD(T) on a cluster": -0.32, "HSE06-D3(BJ)": -0.39, "rev-vdW-DF2": -0.23, "RPBE": 0.79, "ωB97M-V on a cluster": -0.31}], "agreement": {"margin": 0.03, "all methods but RPBE and CCSD(T) on a cluster and ωB97M-V on a cluster": {"on_each_member's_sign": {"agree": 2, "disagree": 0}, "on_each_pair's_order": {"agree": 1, "disagree": 0}}, "all methods": {"on_each_member's_sign": {"agree": 0, "disagree": 2}, "on_each_pair's_order": {"agree": 1, "disagree": 0}}, "HSE06-D3(BJ) against r²SCAN+rVV10": {"on_each_member's_sign": {"agree": 2, "disagree": 0}, "on_each_pair's_order": {"agree": 1, "disagree": 0}, "mean_difference": -0.12, "mean_absolute_difference_as_percent_of_the_mean_size": 32.9, "mean_absolute_difference_in_changes_between_members_as_percent_of_their_mean_size": 11.8}, "rev-vdW-DF2 against r²SCAN+rVV10": {"on_each_member's_sign": {"agree": 2, "disagree": 0}, "on_each_pair's_order": {"agree": 1, "disagree": 0}, "mean_difference": 0.07, "mean_absolute_difference_as_percent_of_the_mean_size": 19.2, "mean_absolute_difference_in_changes_between_members_as_percent_of_their_mean_size": 23.5}, "RPBE against r²SCAN+rVV10": {"on_each_member's_sign": {"agree": 0, "disagree": 2}, "on_each_pair's_order": {"agree": 1, "disagree": 0}, "mean_difference": 1.1, "mean_absolute_difference_as_percent_of_the_mean_size": 301.4, "mean_absolute_difference_in_changes_between_members_as_percent_of_their_mean_size": 35.3}}}, {"quantity": "the adsorption energy, in eV", "methods_and_checks": [{"for": ["Hf"], "about": "Plane-wave PAW DFT on slabs in the DFT code, with no zero-point terms. A learned potential proposed the structures, r²SCAN+rVV10 converged them, and any other method is a single point on those. This sort of step missed our check against measurements. Against 4 measured apparent activation energies, of silanes with silica's OH and of water with Al–CH₃, with zero-point terms added, r²SCAN+rVV10 was off by 0.27 eV on average (31% of their mean size), and too low in 2. On the same structures the error was 0.26 eV (30%) in HSE06-D3(BJ), 0.28 eV (33%) in rev-vdW-DF2, 0.48 eV (56%) in RPBE. Of 5 differences over 0.3 eV between those cases, r²SCAN+rVV10 had the right sign in 3, and was off by 0.45 eV (55%) on average. One reference was measured in supercritical CO₂, and one is our slope through two measured rates. No barrier of a metal precursor, or on a nitride, was checked. As a rough test of energies, one molecule's ligand exchanges in r²SCAN+rVV10 released this share of a whole cycle's measured heat, which includes the film's condensation: 72% for Al₂O₃. RPBE has no dispersion term, so can put a state that dispersion binds, as it does a large adsorbed molecule, far too high. The methods' agreement is therefore also counted without it."}, {"for": ["Ti"], "about": "Plane-wave PAW DFT on slabs in the DFT code, with no zero-point terms. A learned potential proposed the structures, r²SCAN+rVV10 converged them, and any other method is a single point on those. This sort of step missed our check against measurements. Against 4 measured apparent activation energies, of silanes with silica's OH and of water with Al–CH₃, with zero-point terms added, r²SCAN+rVV10 was off by 0.27 eV on average (31% of their mean size), and too low in 2. On the same structures the error was 0.26 eV (30%) in HSE06-D3(BJ), 0.28 eV (33%) in rev-vdW-DF2, 0.48 eV (56%) in RPBE. Of 5 differences over 0.3 eV between those cases, r²SCAN+rVV10 had the right sign in 3, and was off by 0.45 eV (55%) on average. One reference was measured in supercritical CO₂, and one is our slope through two measured rates. No barrier of a metal precursor, or on a nitride, was checked. As a rough test of energies, one molecule's ligand exchanges in r²SCAN+rVV10 released this share of a whole cycle's measured heat, which includes the film's condensation: 72% for Al₂O₃. RPBE has no dispersion term, so can put a state that dispersion binds, as it does a large adsorbed molecule, far too high. The methods' agreement is therefore also counted without it. A value “on a cluster” is a hybrid's on the slab, corrected to the named method on a cluster that is cut from it, and so isn't independent of that hybrid's."}], "members": [{"member": "Hf", "r²SCAN+rVV10": -1.19, "HSE06-D3(BJ)": -1.34, "rev-vdW-DF2": -1.03, "RPBE": 0.05, "ωB97M-V": -1.34}, {"member": "Ti", "r²SCAN+rVV10": -0.86, "CCSD(T) on a cluster": -1.01, "HSE06-D3(BJ)": -0.99, "rev-vdW-DF2": -0.73, "RPBE": 0.34, "ωB97M-V on a cluster": -1.02}], "agreement": {"margin": 0.03, "all methods but RPBE and CCSD(T) on a cluster and ωB97M-V on a cluster": {"on_each_member's_sign": {"agree": 2, "disagree": 0}, "on_each_pair's_order": {"agree": 1, "disagree": 0}}, "all methods": {"on_each_member's_sign": {"agree": 0, "disagree": 2}, "on_each_pair's_order": {"agree": 1, "disagree": 0}}, "HSE06-D3(BJ) against r²SCAN+rVV10": {"on_each_member's_sign": {"agree": 2, "disagree": 0}, "on_each_pair's_order": {"agree": 1, "disagree": 0}, "mean_difference": -0.14, "mean_absolute_difference_as_percent_of_the_mean_size": 13.7, "mean_absolute_difference_in_changes_between_members_as_percent_of_their_mean_size": 6.1}, "rev-vdW-DF2 against r²SCAN+rVV10": {"on_each_member's_sign": {"agree": 2, "disagree": 0}, "on_each_pair's_order": {"agree": 1, "disagree": 0}, "mean_difference": 0.145, "mean_absolute_difference_as_percent_of_the_mean_size": 14.1, "mean_absolute_difference_in_changes_between_members_as_percent_of_their_mean_size": 9.1}, "RPBE against r²SCAN+rVV10": {"on_each_member's_sign": {"agree": 0, "disagree": 2}, "on_each_pair's_order": {"agree": 1, "disagree": 0}, "mean_difference": 1.22, "mean_absolute_difference_as_percent_of_the_mean_size": 119.0, "mean_absolute_difference_in_changes_between_members_as_percent_of_their_mean_size": 12.1}}}, {"quantity": "the reaction energy, in eV", "methods_and_checks": [{"for": ["Hf"], "about": "Plane-wave PAW DFT on slabs in the DFT code, with no zero-point terms. A learned potential proposed the structures, r²SCAN+rVV10 converged them, and any other method is a single point on those. This sort of step missed our check against measurements. Against 4 measured apparent activation energies, of silanes with silica's OH and of water with Al–CH₃, with zero-point terms added, r²SCAN+rVV10 was off by 0.27 eV on average (31% of their mean size), and too low in 2. On the same structures the error was 0.26 eV (30%) in HSE06-D3(BJ), 0.28 eV (33%) in rev-vdW-DF2, 0.48 eV (56%) in RPBE. Of 5 differences over 0.3 eV between those cases, r²SCAN+rVV10 had the right sign in 3, and was off by 0.45 eV (55%) on average. One reference was measured in supercritical CO₂, and one is our slope through two measured rates. No barrier of a metal precursor, or on a nitride, was checked. As a rough test of energies, one molecule's ligand exchanges in r²SCAN+rVV10 released this share of a whole cycle's measured heat, which includes the film's condensation: 72% for Al₂O₃. RPBE has no dispersion term, so can put a state that dispersion binds, as it does a large adsorbed molecule, far too high. The methods' agreement is therefore also counted without it."}, {"for": ["Ti"], "about": "Plane-wave PAW DFT on slabs in the DFT code, with no zero-point terms. A learned potential proposed the structures, r²SCAN+rVV10 converged them, and any other method is a single point on those. This sort of step missed our check against measurements. Against 4 measured apparent activation energies, of silanes with silica's OH and of water with Al–CH₃, with zero-point terms added, r²SCAN+rVV10 was off by 0.27 eV on average (31% of their mean size), and too low in 2. On the same structures the error was 0.26 eV (30%) in HSE06-D3(BJ), 0.28 eV (33%) in rev-vdW-DF2, 0.48 eV (56%) in RPBE. Of 5 differences over 0.3 eV between those cases, r²SCAN+rVV10 had the right sign in 3, and was off by 0.45 eV (55%) on average. One reference was measured in supercritical CO₂, and one is our slope through two measured rates. No barrier of a metal precursor, or on a nitride, was checked. As a rough test of energies, one molecule's ligand exchanges in r²SCAN+rVV10 released this share of a whole cycle's measured heat, which includes the film's condensation: 72% for Al₂O₃. RPBE has no dispersion term, so can put a state that dispersion binds, as it does a large adsorbed molecule, far too high. The methods' agreement is therefore also counted without it. A value “on a cluster” is a hybrid's on the slab, corrected to the named method on a cluster that is cut from it, and so isn't independent of that hybrid's."}], "members": [{"member": "Hf", "r²SCAN+rVV10": -0.38, "HSE06-D3(BJ)": -0.56, "rev-vdW-DF2": -0.38, "RPBE": 0.06, "ωB97M-V": -0.45}, {"member": "Ti", "r²SCAN+rVV10": -0.48, "HSE06-D3(BJ)": -0.67, "rev-vdW-DF2": -0.48, "RPBE": -0.04}], "agreement": {"margin": 0.03, "all methods but RPBE": {"on_each_member's_sign": {"agree": 2, "disagree": 0}, "on_each_pair's_order": {"agree": 1, "disagree": 0}}, "all methods": {"on_each_member's_sign": {"agree": 1, "disagree": 1}, "on_each_pair's_order": {"agree": 1, "disagree": 0}}, "HSE06-D3(BJ) against r²SCAN+rVV10": {"on_each_member's_sign": {"agree": 2, "disagree": 0}, "on_each_pair's_order": {"agree": 1, "disagree": 0}, "mean_difference": -0.185, "mean_absolute_difference_as_percent_of_the_mean_size": 43.0, "mean_absolute_difference_in_changes_between_members_as_percent_of_their_mean_size": 10.0}, "rev-vdW-DF2 against r²SCAN+rVV10": {"on_each_member's_sign": {"agree": 2, "disagree": 0}, "on_each_pair's_order": {"agree": 1, "disagree": 0}, "mean_difference": 0.0, "mean_absolute_difference_as_percent_of_the_mean_size": 0.0, "mean_absolute_difference_in_changes_between_members_as_percent_of_their_mean_size": 0.0}, "RPBE against r²SCAN+rVV10": {"on_each_member's_sign": {"agree": 1, "disagree": 1}, "on_each_pair's_order": {"agree": 1, "disagree": 0}, "mean_difference": 0.44, "mean_absolute_difference_as_percent_of_the_mean_size": 102.3, "mean_absolute_difference_in_changes_between_members_as_percent_of_their_mean_size": 0.0}}}]}